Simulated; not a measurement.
{"formula": "MnPt3", "space_group": "Pm-3m", "property": "core-level shift in X-ray photoemission", "of": {"line": "Pt 4f", "reference": "platinum, in space group 225"}, "method": {"name": "r²SCAN without spin–orbit coupling, with a core electron lifted to the Fermi level on one atom in a supercell of 32 atoms, and the valence electrons relaxed (ΔSCF). Our own script subtracts the reference crystal's result", "program": "VASP 6.6.1", "known_error": "Our only tests on magnets were ten lines of Fe, Co, Ni, NiO, Co₃Sn₂S₂, CuBi₂O₄ and VN (to which r²SCAN gives moments), of which divalent Cu's lay 1.5 eV below the measured one, and the others from 0.7 below to 0.4 above, while in ionic oxides without moments most lines were about 1 eV too high."}, "notes": ["A positive shift is a higher binding energy than the reference's. The initial-state part is from the level's depth in the ground state, and the screening part is positive where the hole is screened less well than in the reference. Satellites, vibrations and surfaces are left out.", "The level's depth is from the crystal's own cell, and the screening part from two runs of the supercell with the same settings, with the hole and without. There the hole's atom is a species of its own, and the others may have softer PAW files.", "The reference was calculated at its measured structure.", "The remaining notes are on the crystal's structure and ground state.", "r²SCAN can give a metal moments that are too large, or that the real one lacks, and can choose the wrong order."], "caution": "The crystal's structure or ground state is in some doubt; see the notes after the results.", "structure": {"cell": {"a": 3.909}, "sites": [["Mn", "1a", 0, 0, 0], ["Pt", "3c", 0, 0.5, 0.5]], "relaxed_in": "r²SCAN", "starting_structure": "a measured one from the Crystallography Open Database"}, "values": {"binding_energy_from_the_fermi_level_eV": 71.34, "binding_energy_shift_eV": 0.27, "initial_state_part_eV": -0.05, "screening_part_eV": 0.33, "counted_from": "the Fermi level", "reference_counted_from": "the Fermi level"}, "ground_state": {"method": "r²SCAN", "program": "our DFT code", "energy_above_hull_meV_per_atom": 0, "magnetic_order": "ferromagnetic"}, "notes_on_the_results": {"notes": ["The spins were started in the crystal's ferromagnetic order. The reference, platinum, is calculated with no moments allowed, so any shift includes what the moments themselves do.", "The remaining notes are on the crystal's structure and ground state.", "Learned potentials relaxed some other structures of this formula and put them higher, and DFT didn't calculate them, so one may still be lower."]}, "run_times": {"this_property": ["VASP, r²SCAN ground state with its core levels, 2 runs: 17 s (1 atom, 24×24×24 k-mesh) and 2.2 min (4 atoms, 3,456 k-points, spin-polarised) on 16 vCPUs (AMD EPYC).", "VASP, r²SCAN ΔSCF core-level binding energy from a ground state and a core-hole run, 2 runs: 4.8 min (27 atoms, 4×4×4 k-mesh) and 12 min (32 atoms, 54 k-points, spin-polarised) on 16 vCPUs (AMD EPYC).", "Together these used 5.1 vCPU-hours.", "Its runs, timed or not, include those on its reference."]}}